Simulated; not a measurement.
{"formula": "Sr2NiZn", "space_group": "R3m", "property": "Bader charges", "method": {"name": "r²SCAN+rVV10, with Bader's analysis of the density", "program": "our DFT code", "known_error": "In our tests on over 100 crystals, our DFT code's and VASP's mean charges of an element differed by 0.01 e in the median, and by about 0.3 e at most, in perchlorates, where our DFT code's match a calculation with all the electrons."}, "notes": ["A Bader charge is not an oxidation state: in a salt it's usually smaller, and in an alloy it also counts how the atoms share the space.", "Our own script averages the atoms' charges, and gives any maximum of the density on a bond between two like atoms of a non-metal or metalloid to those atoms.", "Electrons between the atoms, as in an electride, count as an atom's unless the density has a maximum there."], "structure": {"cell": {"a": 4.238, "c": 23.704}, "sites": [["Sr", "3a", 0, 0, 0], ["Sr", "3a", 0, 0, 0.1721], ["Ni", "3a", 0, 0, 0.4191], ["Zn", "3a", 0, 0, 0.7528]], "relaxed_in": "r²SCAN+rVV10", "starting_structure": "a calculated one from the Alexandria database"}, "values": {"mean_charges_e": {"Sr": 0.9, "Ni": -1.14, "Zn": -0.67}, "mean_basin_volumes_Å3": {"Sr": 34.7, "Ni": 28.1, "Zn": 25.4}}, "ground_state": {"method": "r²SCAN+rVV10", "program": "our DFT code", "energy_above_hull_meV_per_atom": 7, "magnetic_order": "none"}, "run_times": {"this_property": ["Our DFT code, r²SCAN+rVV10 single point with Bader charges (4 atoms, 2,048 k-points): 28 s on 4 vCPUs (AMD EPYC)."]}}